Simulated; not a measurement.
{"formula": "TlBr2", "space_group": "Pnna", "property": "infrared spectrum", "method": {"name": "r²SCAN+rVV10, from the harmonic vibrations at Γ and the Born charges, with the response to a field in r²SCAN", "program": "dft", "known_error": "In our tests of r²SCAN on 200 measured infrared and Raman lines of 41 crystals, half of the frequencies were within 1.6% and nine in ten within 7%, soft ones worst, but no intensity was compared with a measurement."}, "notes": ["By symmetry, the optical modes are 8Ag + 9B1g + 10B2g + 9B3g, seen in Raman spectra alone; 8B1u + 9B2u + 8B3u, seen in infrared spectra alone; and 8Au, seen in neither.", "Only a few kinds of bond are examined in naming a mode's motion, so it may also stretch others.", "The lines are at their harmonic, transverse frequencies. Stability away from Γ wasn't calculated. Intensities are areas, averaged over directions and for a mole of the formula as it's written. A relative one has the largest as 100, and is null where symmetry forbids the line. Brackets give the direction of the field that is absorbed. Only the main shares of the kinetic energy are given.", "The values leave out spin–orbit coupling.", "The remaining notes are on the crystal's structure and ground state.", "The gap of a halide in r²SCAN+rVV10 is typically 25 to 35% too narrow, by our tests."], "caution": "Some of these results are doubtful; see the notes after them.", "values": {"infrared_active_lines": 25, "strongest_line_cm-1": 182, "its_intensity_km_per_mol": 47.8, "total_intensity_km_per_mol": 230, "highest_polar_longitudinal_frequency_cm-1": 207, "lines": [{"frequency_cm-1": 18, "symmetry": "B2g", "relative_intensity": null, "raman_active": true, "kinetic_energy": "Tl 70%, Br 30%"}, {"frequency_cm-1": 19, "symmetry": "B3g", "relative_intensity": null, "raman_active": true, "kinetic_energy": "Tl 50%, Br 50%", "motion": "shifts TlBr₄ groups"}, {"frequency_cm-1": 20, "symmetry": "B2g", "relative_intensity": null, "raman_active": true, "kinetic_energy": "Tl 58%, Br 42%", "motion": "shifts TlBr₄ groups"}, {"frequency_cm-1": 21, "symmetry": "B3g", "relative_intensity": null, "raman_active": true, "kinetic_energy": "Tl 53%, Br 47%"}, {"frequency_cm-1": 25, "symmetry": "B2u (∥ b)", "relative_intensity": 3, "raman_active": false, "kinetic_energy": "Br 61%, Tl 39%"}, {"frequency_cm-1": 26, "symmetry": "B3u (∥ a)", "relative_intensity": 7, "raman_active": false, "kinetic_energy": "Br 79%, Tl 21%"}, {"frequency_cm-1": 26, "symmetry": "Ag", "relative_intensity": null, "raman_active": true, "kinetic_energy": "Br 62%, Tl 38%"}, {"frequency_cm-1": 26, "symmetry": "B1g", "relative_intensity": null, "raman_active": true, "kinetic_energy": "Tl 72%, Br 28%"}, {"frequency_cm-1": 28, "symmetry": "B2g", "relative_intensity": null, "raman_active": true, "kinetic_energy": "Tl 65%, Br 35%"}, {"frequency_cm-1": 29, "symmetry": "B2u (∥ b)", "relative_intensity": 7, "raman_active": false, "kinetic_energy": "Tl 68%, Br 32%"}, {"frequency_cm-1": 29, "symmetry": "Au", "relative_intensity": null, "raman_active": false, "kinetic_energy": "Tl 52%, Br 48%", "motion": "shifts TlBr₄ groups"}, {"frequency_cm-1": 32, "symmetry": "B1u (∥ c)", "relative_intensity": 2, "raman_active": false, "kinetic_energy": "Tl 79%, Br 21%"}, {"frequency_cm-1": 33, "symmetry": "Ag", "relative_intensity": null, "raman_active": true, "kinetic_energy": "Tl 74%, Br 26%"}, {"frequency_cm-1": 34, "symmetry": "B1u (∥ c)", "relative_intensity": 8, "raman_active": false, "kinetic_energy": "Tl 78%, Br 22%"}, {"frequency_cm-1": 38, "symmetry": "B1g", "relative_intensity": null, "raman_active": true, "kinetic_energy": "Br 83%, Tl 17%"}, {"frequency_cm-1": 39, "symmetry": "Ag", "relative_intensity": null, "raman_active": true, "kinetic_energy": "Br 57%, Tl 43%"}, {"frequency_cm-1": 39, "symmetry": "Au", "relative_intensity": null, "raman_active": false, "kinetic_energy": "Tl 85%, Br 15%"}, {"frequency_cm-1": 39, "symmetry": "B2u (∥ b)", "relative_intensity": 5, "raman_active": false, "kinetic_energy": "Tl 56%, Br 44%"}, {"frequency_cm-1": 39, "symmetry": "B3u (∥ a)", "relative_intensity": 1, "raman_active": false, "kinetic_energy": "Br 76%, Tl 24%", "motion": "turns TlBr₄ groups"}, {"frequency_cm-1": 41, "symmetry": "B1g", "relative_intensity": null, "raman_active": true, "kinetic_energy": "Tl 70%, Br 30%"}, {"frequency_cm-1": 41, "symmetry": "B2g", "relative_intensity": null, "raman_active": true, "kinetic_energy": "Tl 59%, Br 41%", "motion": "shifts TlBr₄ groups"}, {"frequency_cm-1": 43, "symmetry": "B1u (∥ c)", "relative_intensity": 3, "raman_active": false, "kinetic_energy": "Br 89%"}, {"frequency_cm-1": 43, "symmetry": "B2g", "relative_intensity": null, "raman_active": true, "kinetic_energy": "Br 59%, Tl 41%"}, {"frequency_cm-1": 44, "symmetry": "Au", "relative_intensity": null, "raman_active": false, "kinetic_energy": "Br 93%"}, {"frequency_cm-1": 44, "symmetry": "B3u (∥ a)", "relative_intensity": 11, "raman_active": false, "kinetic_energy": "Tl 60%, Br 40%"}, {"frequency_cm-1": 44, "symmetry": "B2u (∥ b)", "relative_intensity": 0, "raman_active": false, "kinetic_energy": "Br 91%", "motion": "turns TlBr₄ groups"}, {"frequency_cm-1": 44, "symmetry": "B3g", "relative_intensity": null, "raman_active": true, "kinetic_energy": "Br 67%, Tl 33%"}, {"frequency_cm-1": 46, "symmetry": "B2u (∥ b)", "relative_intensity": 8, "raman_active": false, "kinetic_energy": "Tl 73%, Br 27%"}, {"frequency_cm-1": 51, "symmetry": "B1g", "relative_intensity": null, "raman_active": true, "kinetic_energy": "Tl 67%, Br 33%"}, {"frequency_cm-1": 54, "symmetry": "B3g", "relative_intensity": null, "raman_active": true, "kinetic_energy": "Br 64%, Tl 36%"}, {"frequency_cm-1": 55, "symmetry": "B2g", "relative_intensity": null, "raman_active": true, "kinetic_energy": "Br 84%, Tl 16%", "motion": "turns TlBr₄ groups"}, {"frequency_cm-1": 58, "symmetry": "B3u (∥ a)", "relative_intensity": 15, "raman_active": false, "kinetic_energy": "Tl 57%, Br 43%"}, {"frequency_cm-1": 59, "symmetry": "B3g", "relative_intensity": null, "raman_active": true, "kinetic_energy": "Br 51%, Tl 49%"}, {"frequency_cm-1": 60, "symmetry": "B1u (∥ c)", "relative_intensity": 0, "raman_active": false, "kinetic_energy": "Br 96%", "motion": "bends TlBr₄ groups"}, {"frequency_cm-1": 61, "symmetry": "B1g", "relative_intensity": null, "raman_active": true, "kinetic_energy": "Br 83%, Tl 17%"}, {"frequency_cm-1": 64, "symmetry": "B2u (∥ b)", "relative_intensity": 27, "raman_active": false, "kinetic_energy": "Br 78%, Tl 22%"}, {"frequency_cm-1": 64, "symmetry": "Ag", "relative_intensity": null, "raman_active": true, "kinetic_energy": "Br 100%", "motion": "bends TlBr₄ groups"}, {"frequency_cm-1": 65, "symmetry": "B2g", "relative_intensity": null, "raman_active": true, "kinetic_energy": "Br 79%, Tl 21%"}, {"frequency_cm-1": 66, "symmetry": "Au", "relative_intensity": null, "raman_active": false, "kinetic_energy": "Br 98%", "motion": "bends TlBr₄ groups"}, {"frequency_cm-1": 67, "symmetry": "B3u (∥ a)", "relative_intensity": 39, "raman_active": false, "kinetic_energy": "Br 87%"}, {"frequency_cm-1": 68, "symmetry": "Au", "relative_intensity": null, "raman_active": false, "kinetic_energy": "Br 74%, Tl 26%", "motion": "bends TlBr₄ groups"}, {"frequency_cm-1": 70, "symmetry": "B1u (∥ c)", "relative_intensity": 0, "raman_active": false, "kinetic_energy": "Br 75%, Tl 25%", "motion": "bends TlBr₄ groups"}, {"frequency_cm-1": 72, "symmetry": "Ag", "relative_intensity": null, "raman_active": true, "kinetic_energy": "Br 97%", "motion": "bends TlBr₄ groups"}, {"frequency_cm-1": 73, "symmetry": "B1g", "relative_intensity": null, "raman_active": true, "kinetic_energy": "Br 87%", "motion": "bends TlBr₄ groups"}, {"frequency_cm-1": 74, "symmetry": "B3g", "relative_intensity": null, "raman_active": true, "kinetic_energy": "Br 94%", "motion": "bends TlBr₄ groups"}, {"frequency_cm-1": 76, "symmetry": "B2u (∥ b)", "relative_intensity": 10, "raman_active": false, "kinetic_energy": "Br 81%, Tl 19%", "motion": "bends TlBr₄ groups"}, {"frequency_cm-1": 78, "symmetry": "Ag", "relative_intensity": null, "raman_active": true, "kinetic_energy": "Br 86%", "motion": "bends TlBr₄ groups"}, {"frequency_cm-1": 78, "symmetry": "B2g", "relative_intensity": null, "raman_active": true, "kinetic_energy": "Br 86%", "motion": "bends TlBr₄ groups"}, {"frequency_cm-1": 79, "symmetry": "B1g", "relative_intensity": null, "raman_active": true, "kinetic_energy": "Br 86%", "motion": "bends TlBr₄ groups"}, {"frequency_cm-1": 79, "symmetry": "B1u (∥ c)", "relative_intensity": 37, "raman_active": false, "kinetic_energy": "Br 83%, Tl 17%", "motion": "bends TlBr₄ groups"}, {"frequency_cm-1": 80, "symmetry": "B3u (∥ a)", "relative_intensity": 16, "raman_active": false, "kinetic_energy": "Br 91%", "motion": "bends TlBr₄ groups"}, {"frequency_cm-1": 89, "symmetry": "Au", "relative_intensity": null, "raman_active": false, "kinetic_energy": "Br 98%", "motion": "bends TlBr₄ groups"}, {"frequency_cm-1": 90, "symmetry": "B3g", "relative_intensity": null, "raman_active": true, "kinetic_energy": "Br 85%", "motion": "bends TlBr₄ groups"}, {"frequency_cm-1": 172, "symmetry": "Au", "relative_intensity": null, "raman_active": false, "kinetic_energy": "Br 100%", "motion": "stretches Tl–Br symmetrically"}, {"frequency_cm-1": 173, "symmetry": "B1g", "relative_intensity": null, "raman_active": true, "kinetic_energy": "Br 100%", "motion": "stretches Tl–Br symmetrically"}, {"frequency_cm-1": 174, "symmetry": "B2u (∥ b)", "relative_intensity": 59, "raman_active": false, "kinetic_energy": "Br 73%, Tl 27%", "motion": "stretches Tl–Br antisymmetrically"}, {"frequency_cm-1": 175, "symmetry": "B1u (∥ c)", "relative_intensity": 5, "raman_active": false, "kinetic_energy": "Br 98%", "motion": "stretches Tl–Br symmetrically"}, {"frequency_cm-1": 175, "symmetry": "Ag", "relative_intensity": null, "raman_active": true, "kinetic_energy": "Br 100%", "motion": "stretches Tl–Br symmetrically"}, {"frequency_cm-1": 176, "symmetry": "B3g", "relative_intensity": null, "raman_active": true, "kinetic_energy": "Br 75%, Tl 25%", "motion": "stretches Tl–Br antisymmetrically"}, {"frequency_cm-1": 182, "symmetry": "B3u (∥ a)", "relative_intensity": 100, "raman_active": false, "kinetic_energy": "Br 73%, Tl 27%", "motion": "stretches Tl–Br antisymmetrically"}, {"frequency_cm-1": 182, "symmetry": "B2g", "relative_intensity": null, "raman_active": true, "kinetic_energy": "Br 77%, Tl 23%", "motion": "stretches Tl–Br antisymmetrically"}, {"frequency_cm-1": 184, "symmetry": "B1u (∥ c)", "relative_intensity": 79, "raman_active": false, "kinetic_energy": "Br 72%, Tl 28%", "motion": "stretches Tl–Br antisymmetrically"}, {"frequency_cm-1": 186, "symmetry": "Ag", "relative_intensity": null, "raman_active": true, "kinetic_energy": "Br 72%, Tl 28%", "motion": "stretches Tl–Br antisymmetrically"}, {"frequency_cm-1": 191, "symmetry": "Au", "relative_intensity": null, "raman_active": false, "kinetic_energy": "Br 74%, Tl 26%", "motion": "stretches Tl–Br antisymmetrically"}, {"frequency_cm-1": 194, "symmetry": "B1g", "relative_intensity": null, "raman_active": true, "kinetic_energy": "Br 70%, Tl 30%", "motion": "stretches Tl–Br antisymmetrically"}, {"frequency_cm-1": 195, "symmetry": "B2g", "relative_intensity": null, "raman_active": true, "kinetic_energy": "Br 68%, Tl 32%", "motion": "stretches Tl–Br antisymmetrically"}, {"frequency_cm-1": 199, "symmetry": "B2u (∥ b)", "relative_intensity": 21, "raman_active": false, "kinetic_energy": "Br 69%, Tl 31%", "motion": "stretches Tl–Br antisymmetrically"}, {"frequency_cm-1": 200, "symmetry": "B3u (∥ a)", "relative_intensity": 17, "raman_active": false, "kinetic_energy": "Br 68%, Tl 32%", "motion": "stretches Tl–Br antisymmetrically"}, {"frequency_cm-1": 201, "symmetry": "B3g", "relative_intensity": null, "raman_active": true, "kinetic_energy": "Br 67%, Tl 33%", "motion": "stretches Tl–Br antisymmetrically"}]}, "structure": {"cell": {"a": 7.986, "b": 10.144, "c": 10.429}, "sites": [["Tl", "4c", 0.25, 0, 0.1779], ["Tl", "4d", 0.676, 0.25, 0.25], ["Br", "8e", -0.0055, 0.0503, 0.3248], ["Br", "8e", 0.1432, 0.6956, 0.4599]], "relaxed_in": "r²SCAN+rVV10", "starting_structure": "a measured one from the Crystallography Open Database"}, "ground_state": {"method": "r²SCAN+rVV10", "program": "dft", "energy_above_hull_meV_per_atom": 1, "magnetic_order": "none"}, "notes_on_the_results": {"notes": ["The Born charges, as means over directions and each element's atoms, are 2.47 for Tl and −1.24 for Br. A line's dipole needn't follow from the mean Born charges, since their principal values run from 1.50 to 3.43 for Tl and from −2.23 to −0.57 for Br.", "The lowest vibration at Γ, at 18 cm⁻¹, is too near zero to tell whether the crystal would distort."]}, "run_times": {"this_property": ["r²SCAN+rVV10 finite-difference Γ-point phonons with their ground state (24 atoms, 24 k-points): 2.8 min on 16 vCPUs (AMD EPYC).", "r²SCAN DFPT permittivity and Born charges with their ground state (24 atoms, 24 k-points, further k-points of its own for the field's response): 36 s on 16 vCPUs (AMD EPYC).", "Together these used 54 vCPU-minutes."]}}